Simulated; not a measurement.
{"case": "O as an interstitial at the interface of C49-TiSi₂(010) on Si₀.₅Ge₀.₅(001)", "method": "The results below are calculated by density functional theory, and not measured. Each follows the name of its functional. The learned potential PET-MAD relaxed 342 starting structures. From its lowest, the roomiest holes and displacements of the best, r²SCAN in our DFT code (PAW, 500 eV, Gaussian smearing of 0.1 eV) relaxed 39 to 0.02 eV/Å on a shifted 3×3 k-mesh, and gave the listed sites' values on 5×5. The slab has a dipole correction. Its two ends are held, at the distance that PET-MAD's relaxation or else the clean cell gave, unless r²SCAN's stress across it was over 0.3 GPa and so reset that. HSE06, also in our DFT code, ran on the whole cell at r²SCAN's structures. Its value is its difference from r²SCAN on 3×3, added to r²SCAN's. Taking that on 2×2 instead moves the energies and shifts that are given by up to 0.02 eV. For 4 of HSE06's sites our DFT code warned that a state with a gap or unpaired electrons might lie lower, which wasn't pursued. Band edges are the bulk crystal's in the same functional, placed in the cell by the potential at its atoms. For the lower density, only each region's lowest site, and any undistorted rival of a distorted one, were relaxed again by r²SCAN in a wider cell, with spin where they had it and values on 3×3. The meshes leave a change of under about 0.03 eV between the densities unresolved. A site has spin only where a moment is given. Nothing has spin–orbit coupling.", "check_against_measurements": "This method failed its check against measurements: r²SCAN missed 14 segregation and partition energies at silicides and germanides by 0.46 eV (root mean square), against 0.28 eV for guessing zero, though nearly all of those rest on one study each and about half weren't at equilibrium. Its shifts at the lowest site missed 22 measured changes in the effective barrier, mostly at unknown densities of dopant, by 0.26 eV, against 0.29 eV for guessing no change, and had the right sign for only 11 of the 15 that were 0.1 eV or more. No measurement tested the segregation energy from the semiconductor's interior, which site is lowest, the barriers themselves, or any value in HSE06 or at the lower density.", "numerical_checks": "In 24 cases at contacts, r²SCAN single points in VASP came within 0.08 eV of our DFT code's for one segregation energy each and any shift, and a finer k-mesh moved those by up to 0.04 eV. A longer search found no lower site for that energy but for a form of Se in Si that only a dense sheet can take. A slab thinner by a fifth moved four dopants' energies at one contact by up to 0.07 eV from the semiconductor's interior and 0.13 eV from the metal's.", "limits": "This is one ordered interface at 0 K, with one dopant atom in each cell. It has no steps, dislocations, vacancies, clusters or second phases, which can dominate a real sample, and nothing tests whether so much of the dopant would dissolve.", "interface": "Calculated figures here are r²SCAN's, unless another method is named. C49-TiSi₂ (space group Cmcm, with a = 3.53, b = 13.52 and c = 3.57 Å before straining) is laid with its (010) face on Si₀.₅Ge₀.₅(001), and its [1 0 1] direction along the semiconductor's [2 1 0]. The semiconductor has r²SCAN's own lattice, and the contact is strained to fit it, by −1.0% both along that direction and across it, with a shear strain of 0.5%. That leaves it under a mean compression of 2.8 GPa, which a relaxed film lacks. That stress raises a dopant's energy inside the contact by about 0.09 eV for each 5 Å³ that it adds, and does the opposite for one that shrinks the crystal. This orientation was picked because it fits a small cell, and needn't be the one in which a real film grows. The SiGe is an ordered stand-in for the random alloy, in which every atom has two Si and two Ge neighbours. The Si₀.₅Ge₀.₅ ends in a plane of 2 Si and 2 Ge, with 1 bond between those atoms. The next plane has 5 Si, and the one over it 5 Ti. The bonds from the semiconductor to the contact, up to 1.2 times the sum of the covalent radii, are 3 Ge–Si of 2.45 to 2.68 Å, 2 Si–Si of 2.37 to 2.39 Å, 2 Si–Ti of 2.64 to 2.83 Å and 2 Ge–Ti of 2.68 to 2.81 Å. The slab has 29 Å of the semiconductor under 17 Å of the contact. The contact's far face is held on the strained crystal's sites, and is bare. Hydrogen closes every bond of the semiconductor's far face. The learned potential PET-MAD searched over where each crystal ends and how the two lie, with single atoms of Ti and Si added or removed, and r²SCAN relaxed 10 of its lowest structures. The lowest of those was taken. Short anneals with that potential then found no lower arrangement of the same atoms, and in r²SCAN another is only 0.16 eV higher. The search may have missed a lower structure, and kept only abrupt ones, so any mixing or further reaction of the two crystals is left out. The structure wasn't compared with a measured one.", "definitions": "The segregation energy is that of the cell with O on the lowest site found at the interface, less that with it on the lowest found in one side's interior, both as an interstitial. It is negative where the dopant prefers the interface, which reaches from about 3.0 Å under the boundary to 4.6 Å over it. The boundary is the height at which Si₀.₅Ge₀.₅, below, meets C49-TiSi₂. The energies in sites count from that lowest site at the interface. Every cell is neutral and has one dopant, so in an interior too the dopants form a sheet. Its carriers can pass to the other side, 1 to 2 nm away, so that reference isn't a bulk crystal's at a set Fermi level. The shift is the doped cell's barrier for electrons less the clean cell's, from the electrostatic potential at the deep atoms of each side, so that it includes any band bending in the first 1 to 2 nm. The barrier for holes changes by as much the other way. A barrier lies between the Fermi level and a band edge of bulk Si₀.₅Ge₀.₅, and is negative where the Fermi level is in that band. O was also tried in place of Ge, Si or Ti, with DFT only where the potential put that near the lowest. Sites that replace different atoms are compared at the chemical potentials that the crystals Si, Ge and TiSi₂ set.", "warnings": ["Some of these results are doubtful; see the notes after them."], "dopant_density_in_1e14_per_cm2": 1.62, "segregation_energy_eV": {"from the interior of Si₀.₅Ge₀.₅": {"r2SCAN": -0.45, "HSE06": -0.27}, "from the interior of C49-TiSi₂": {"r2SCAN": -2.76, "HSE06": -2.64}}, "electron_barrier_shift_eV": {"r2SCAN": 0.03, "HSE06": 0.02}, "lowest_site_at_the_interface": {"relaxed_in": "r2SCAN", "place": "the interface", "sort": "as an interstitial", "height_over_the_boundary_A": 0.7, "neighbours": "1 Si at 1.68 Å and 2 Ti at 2.07 to 2.12 Å", "largest_move_of_another_atom_A": 0.9}, "partition_energy_eV": {"inside C49-TiSi₂ less inside Si₀.₅Ge₀.₅": {"r2SCAN": 2.3, "HSE06": 2.36}}, "barriers_eV": {"r2SCAN": {"clean": {"for electrons": 0.39, "for holes": 0.2}, "doped": {"for electrons": 0.42, "for holes": 0.17}}, "HSE06": {"clean": {"for electrons": 0.53, "for holes": 0.4}, "doped": {"for electrons": 0.55, "for holes": 0.38}}}, "at_a_lower_density_in_r2SCAN": {"dopant_density_in_1e14_per_cm2": 0.81, "segregation_energy_eV": {"from the interior of Si₀.₅Ge₀.₅": -0.38, "from the interior of C49-TiSi₂": -2.77}, "electron_barrier_shift_eV": 0.06, "neighbours_at_the_interface": "1 Si at 1.67 Å and 2 Ti at 2.05 to 2.12 Å"}, "over_all_sorts_of_site_in_r2SCAN": {"lowest_sort": {"at the interface": "as an interstitial", "inside Si₀.₅Ge₀.₅": "as an interstitial", "inside C49-TiSi₂": "in place of Si"}, "segregation_energy_eV": {"from the interior of Si₀.₅Ge₀.₅": -0.45, "from the interior of C49-TiSi₂": -2.36}, "electron_barrier_shift_eV": 0.03}, "sites": [{"relaxed_in": "r2SCAN", "place": "the interior of Si₀.₅Ge₀.₅", "sort": "as an interstitial", "height_over_the_boundary_A": -15.1, "neighbours": "2 Si at 1.62 Å", "counts_as_the_interface": false, "energy_eV": {"r2SCAN": 0.45, "HSE06": 0.27}}, {"relaxed_in": "r2SCAN", "place": "the interior of Si₀.₅Ge₀.₅", "sort": "as an interstitial", "height_over_the_boundary_A": -13.0, "neighbours": "2 Si at 1.62 Å", "counts_as_the_interface": false, "energy_eV": {"r2SCAN": 0.46}}, {"relaxed_in": "r2SCAN", "place": "the interface", "sort": "as an interstitial", "height_over_the_boundary_A": -2.6, "neighbours": "2 Si at 1.63 to 1.64 Å", "counts_as_the_interface": true, "energy_eV": {"r2SCAN": 0.13}, "electron_barrier_shift_eV": {"r2SCAN": -0.02}}, {"relaxed_in": "r2SCAN", "place": "the interface", "sort": "as an interstitial", "height_over_the_boundary_A": 0.7, "neighbours": "1 Si at 1.68 Å and 2 Ti at 2.07 to 2.12 Å", "largest_move_of_another_atom_A": 0.9, "counts_as_the_interface": true, "energy_eV": {"r2SCAN": 0.0, "HSE06": 0.0}, "electron_barrier_shift_eV": {"r2SCAN": 0.03, "HSE06": 0.02}}, {"relaxed_in": "r2SCAN", "place": "the interface", "sort": "as an interstitial", "height_over_the_boundary_A": 0.8, "neighbours": "1 Si at 1.68 Å and 2 Ti at 2.04 to 2.14 Å", "largest_move_of_another_atom_A": 0.9, "counts_as_the_interface": true, "energy_eV": {"r2SCAN": 0.1}, "electron_barrier_shift_eV": {"r2SCAN": 0.05}}, {"relaxed_in": "r2SCAN", "place": "the interface", "sort": "as an interstitial", "height_over_the_boundary_A": 0.9, "neighbours": "1 Si at 1.79 Å and 2 Ti at 1.91 to 2.02 Å", "largest_move_of_another_atom_A": 1.6, "counts_as_the_interface": true, "energy_eV": {"r2SCAN": 0.08, "HSE06": 0.17}, "electron_barrier_shift_eV": {"r2SCAN": 0.0, "HSE06": 0.01}}, {"relaxed_in": "r2SCAN", "place": "the interior of C49-TiSi₂", "sort": "in place of Si", "height_over_the_boundary_A": 7.8, "neighbours": "1 Si at 1.73 Å and 2 Ti at 2.06 Å", "replaces_atom": 128, "moved_off_that_site_A": 0.8, "counts_as_the_interface": false, "energy_eV": {"r2SCAN": 2.36}}, {"relaxed_in": "r2SCAN", "place": "the interior of C49-TiSi₂", "sort": "as an interstitial", "height_over_the_boundary_A": 9.0, "neighbours": "2 Si at 1.70 to 1.80 Å and 2 Ti at 2.06 Å", "counts_as_the_interface": false, "energy_eV": {"r2SCAN": 2.76, "HSE06": 2.64}}, {"relaxed_in": "r2SCAN", "place": "the interior of C49-TiSi₂", "sort": "as an interstitial", "height_over_the_boundary_A": 11.9, "neighbours": "2 Si at 1.69 to 1.83 Å and 2 Ti at 2.05 Å", "counts_as_the_interface": false, "energy_eV": {"r2SCAN": 2.82}}], "change_in_an_electrons_potential_energy": {"about": "In r²SCAN, with the dopant on that lowest site: the median over the other atoms in slices of 4 Å, against the deep atoms of Si₀.₅Ge₀.₅.", "height_over_the_boundary_A": [-29, -26, -22, -18, -13, -10, -6, -2, 2, 7, 10, 14, 17], "eV": [0.0, 0.0, 0.0, 0.0, 0.0, 0.0, 0.0, 0.0, -0.04, -0.03, -0.03, -0.03, -0.03]}, "structures": {"about": "Cartesian positions in Å, both relaxed in r²SCAN. The doped one has the lowest site at the interface, and began from PET-MAD's relaxed structure. Atoms count from 1.", "cell": [[5.5488, 5.5488, 0.0], [-5.5488, 5.5488, 0.0], [0.0, 0.0, 61.5649]], "boundary_z": 37.86, "held_atoms": [1, 2, 3, 5, 17, 18, 19, 21, 33, 34, 35, 36, 37, 38, 39, 40, 141, 143, 144, 149, 151, 152, 157, 159, 160, 165, 167, 168, 173, 175, 176], "clean": ["Si -1.582 3.877 7.877", "Ge 1.146 6.705 7.832", "Si -0.002 8.294 9.186", "Si -1.340 6.912 10.558", "Ge -2.709 5.556 9.133", "Ge -4.159 4.162 10.533", "Si -0.030 11.051 11.935", "Si -1.361 9.669 13.323", "Ge -2.748 8.291 11.929", "Ge 1.350 1.354 13.316", "Si -0.029 2.739 14.712", "Si 4.187 6.904 16.099", "Ge 2.804 5.519 14.704", "Ge 1.355 4.133 16.095", "Si -0.030 5.520 17.485", "Ge -2.745 2.747 17.486", "Si -1.583 9.426 7.876", "Ge 1.146 1.156 7.832", "Si -0.001 2.745 9.186", "Si -1.340 1.363 10.557", "Ge 2.839 5.557 9.132", "Ge 1.390 4.162 10.533", "Si -0.029 5.502 11.935", "Si -1.361 4.120 13.323", "Ge 2.800 8.291 11.928", "Ge 1.351 6.903 13.316", "Si -0.029 8.288 14.711", "Si -1.362 6.904 16.097", "Ge -2.745 5.518 14.704", "Ge 1.355 9.681 16.096", "Si -0.030 11.068 17.487", "Ge -2.745 8.295 17.484", "H -2.648 2.873 7.648", "H -1.130 4.266 6.517", "H 0.110 5.599 7.601", "H 1.552 7.171 6.435", "H -2.649 8.422 7.647", "H -1.129 9.815 6.517", "H -5.438 5.599 7.603", "H 1.552 1.621 6.434", "Si -1.361 4.136 18.875", "Ge 1.353 6.910 18.874", "Si -0.031 8.298 20.265", "Si -1.362 6.913 21.655", "Ge -2.745 5.525 20.263", "Ge 1.354 9.689 21.651", "Si 5.518 5.531 23.037", "Si -1.360 9.697 24.429", "Ge -2.746 8.302 23.046", "Ge 1.349 1.367 24.432", "Si -0.033 2.757 25.822", "Si -1.364 1.373 27.217", "Ge 2.805 5.535 25.821", "Ge 1.354 4.148 27.205", "Si -0.034 5.550 28.578", "Ge -2.742 2.758 28.618", "Si -1.362 9.683 18.875", "Ge 1.354 1.362 18.874", "Si -0.029 2.751 20.263", "Si -1.362 1.365 21.648", "Ge 2.802 5.523 20.263", "Ge 1.354 4.139 21.656", "Si -0.031 5.529 23.046", "Si -1.365 4.140 24.431", "Ge -2.745 2.753 23.038", "Ge 1.356 6.920 24.431", "Si -0.026 8.314 25.817", "Si -1.363 6.923 27.187", "Ge -2.753 5.525 25.819", "Ge 1.352 9.695 27.227", "Si 5.511 5.539 28.615", "Ge -2.743 8.301 28.581", "Si -1.349 4.174 29.978", "Ge 1.338 6.918 29.994", "Si -0.038 8.316 31.386", "Si -1.367 6.929 32.778", "Ge -2.742 5.541 31.379", "Ge 1.355 9.706 32.771", "Si -0.046 0.081 34.066", "Si 4.239 4.278 35.501", "Ge -2.695 8.297 34.242", "Ge 1.319 1.363 35.595", "Si 0.000 2.793 37.016", "Ge 2.780 5.544 36.977", "Si -1.378 9.682 29.986", "Ge 1.362 1.386 29.989", "Si -0.005 2.806 31.364", "Si -1.366 1.388 32.647", "Ge 2.767 5.500 31.374", "Ge 1.348 4.147 32.866", "Si -0.097 5.554 34.225", "Si -1.397 4.051 35.541", "Ge 2.817 8.243 34.088", "Ge 1.342 6.957 35.579", "Si 0.414 8.819 36.805", "Ge -3.251 5.007 36.818", "Ti 1.372 9.676 39.329", "Ti -0.823 8.578 43.480", "Si 1.387 9.680 44.101", "Si -0.865 8.562 38.808", "Si 0.834 8.005 41.447", "Si -0.272 10.240 41.442", "Ti -3.046 7.458 39.523", "Ti 0.282 0.792 43.486", "Si -3.049 7.454 44.080", "Si 0.173 0.846 38.847", "Si -3.610 5.803 41.442", "Si 0.833 2.465 41.477", "Ti -0.785 3.019 39.524", "Ti 2.491 7.469 43.488", "Si -0.835 3.016 44.086", "Si 2.590 7.430 38.870", "Si 4.160 6.902 41.475", "Si -2.504 3.566 41.447", "Ti 3.556 5.240 39.526", "Ti 1.388 4.129 43.513", "Si 3.609 5.245 44.085", "Si 1.386 4.123 38.400", "Si 3.037 3.569 41.476", "Si 1.943 5.793 41.482", "Ti 0.274 6.353 39.535", "Ti -1.952 5.231 43.478", "Si 0.273 6.354 44.080", "Si -1.919 5.229 38.910", "Si -0.261 4.691 41.480", "Si -1.388 6.906 41.473", "Ti -3.608 5.793 46.298", "Si -0.280 10.235 45.687", "Ti 3.052 3.575 46.294", "Si 0.834 2.462 45.677", "Ti -0.277 4.685 46.294", "Si -2.495 3.575 45.687", "Ti 4.161 6.905 46.295", "Si 1.940 5.799 45.677", "Ti 0.832 8.016 46.297", "Si -1.388 6.904 45.679", "Ti -0.278 10.235 50.282", "Si -3.607 5.796 50.946", "Si 1.387 9.679 48.298", "Si 0.278 0.801 48.299", "Ti -3.052 7.461 53.073", "Si 0.277 0.802 52.583", "Si -3.607 5.796 55.065", "Si 0.832 2.467 55.065", "Ti 0.832 2.466 50.280", "Si 3.051 3.576 50.946", "Si -3.052 7.460 48.296", "Si 1.387 4.131 48.296", "Ti 3.606 5.241 53.073", "Si 1.387 4.131 52.585", "Si 3.051 3.577 55.065", "Si 1.942 5.796 55.065", "Ti -2.498 3.576 50.282", "Si -0.278 4.686 50.946", "Si -0.832 3.021 48.296", "Si -1.941 5.240 48.298", "Ti 0.277 6.351 53.073", "Si -1.943 5.241 52.583", "Si -0.278 4.686 55.065", "Si -1.388 6.906 55.065", "Ti 1.942 5.795 50.280", "Si 4.161 6.905 50.946", "Si 3.606 5.241 48.296", "Si 2.496 7.460 48.298", "Ti -0.833 3.022 53.073", "Si 2.496 7.461 52.583", "Si 4.161 6.906 55.065", "Si -2.498 3.576 55.065", "Ti -1.388 6.905 50.281", "Si 0.832 8.015 50.946", "Si 0.277 6.350 48.295", "Si -0.834 8.570 48.298", "Ti 1.387 9.680 53.073", "Si -0.833 8.570 52.583", "Si 0.832 8.016 55.065", "Si -0.278 10.235 55.065"], "doped": ["Si -1.582 3.877 7.729", "Ge 1.146 6.705 7.684", "Si -0.002 8.294 9.038", "Si -1.352 6.921 10.410", "Ge -2.709 5.556 8.985", "Ge -4.172 4.172 10.384", "Si -0.049 11.059 11.786", "Si -1.390 9.685 13.173", "Ge -2.768 8.299 11.780", "Ge 1.321 1.370 13.167", "Si -0.065 2.755 14.562", "Si 4.142 6.926 15.948", "Ge 2.769 5.533 14.554", "Ge 1.310 4.156 15.945", "Si -0.081 5.543 17.335", "Ge -2.797 2.768 17.335", "Si -1.583 9.426 7.728", "Ge 1.146 1.156 7.684", "Si -0.001 2.745 9.038", "Si -1.352 1.372 10.409", "Ge 2.839 5.557 8.984", "Ge 1.378 4.172 10.384", "Si -0.048 5.510 11.786", "Si -1.390 4.135 13.173", "Ge 2.781 8.298 11.779", "Ge 1.322 6.919 13.167", "Si -0.064 8.304 14.562", "Si -1.407 6.927 15.947", "Ge -2.780 5.533 14.554", "Ge 1.310 9.705 15.946", "Si -0.081 11.091 17.336", "Ge -2.796 8.318 17.333", "H -2.648 2.873 7.499", "H -1.130 4.266 6.368", "H 0.110 5.599 7.453", "H 1.552 7.171 6.287", "H -2.649 8.422 7.498", "H -1.129 9.815 6.369", "H -5.438 5.599 7.454", "H 1.552 1.621 6.286", "Si -1.422 4.165 18.723", "Ge 1.291 6.940 18.724", "Si -0.098 8.329 20.114", "Si -1.441 6.950 21.502", "Ge -2.813 5.555 20.110", "Ge 1.277 9.727 21.499", "Si 5.435 5.569 22.885", "Si -1.453 9.741 24.274", "Ge -2.830 8.338 22.893", "Ge 1.256 1.412 24.282", "Si -0.134 2.804 25.670", "Si -1.477 1.425 27.058", "Ge 2.704 5.578 25.663", "Ge 1.246 4.202 27.051", "Si -0.145 5.604 28.424", "Ge -2.863 2.804 28.463", "Si -1.423 9.713 18.724", "Ge 1.293 1.393 18.722", "Si -0.097 2.781 20.112", "Si -1.439 1.403 21.496", "Ge 2.734 5.553 20.112", "Ge 1.276 4.177 21.504", "Si -0.116 5.567 22.892", "Si -1.459 4.186 24.278", "Ge -2.829 2.791 22.885", "Ge 1.262 6.966 24.276", "Si -0.126 8.359 25.661", "Si -1.470 6.978 27.035", "Ge -2.852 5.570 25.669", "Ge 1.240 9.745 27.073", "Si 5.392 5.593 28.454", "Ge -2.857 8.356 28.428", "Si -1.474 4.230 29.812", "Ge 1.211 6.975 29.852", "Si -0.176 8.384 31.232", "Si -1.532 7.002 32.605", "Ge -2.876 5.593 31.207", "Ge 1.226 9.769 32.611", "Si -0.167 0.151 33.904", "Si 4.123 4.293 35.274", "Ge -2.884 8.323 34.098", "Ge 1.114 1.430 35.515", "Si -0.247 2.931 36.856", "Ge 2.652 5.503 36.703", "Si -1.504 9.751 29.832", "Ge 1.235 1.444 29.826", "Si -0.137 2.865 31.198", "Si -1.495 1.465 32.504", "Ge 2.640 5.560 31.238", "Ge 1.197 4.202 32.709", "Si -0.256 5.638 34.034", "Si -1.585 4.203 35.386", "Ge 2.681 8.318 33.946", "Ge 1.181 7.012 35.393", "Si 0.224 8.859 36.633", "Ge -3.425 5.080 36.772", "Ti 1.366 9.548 39.403", "Ti -0.799 8.555 43.500", "Si 1.416 9.665 44.098", "Si -0.968 8.595 38.637", "Si 0.856 7.992 41.507", "Si -0.248 10.210 41.463", "Ti -3.017 7.398 39.525", "Ti 0.311 0.780 43.486", "Si -3.023 7.439 44.081", "Si 0.264 0.740 39.062", "Si -3.577 5.763 41.452", "Si 0.887 2.457 41.502", "Ti -0.639 3.035 39.489", "Ti 2.529 7.452 43.498", "Si -0.799 3.004 44.090", "Si 3.301 7.367 38.115", "Si 4.206 6.896 41.462", "Si -2.457 3.539 41.424", "Ti 3.615 5.207 39.530", "Ti 1.424 4.123 43.503", "Si 3.639 5.232 44.082", "Si 1.390 4.121 38.305", "Si 3.080 3.559 41.456", "Si 1.980 5.793 41.455", "Ti 0.307 6.451 39.482", "Ti -1.913 5.210 43.475", "Si 0.300 6.334 44.091", "Si -1.907 5.174 38.810", "Si -0.224 4.691 41.466", "Si -1.358 6.887 41.472", "Ti -3.585 5.784 46.299", "Si -0.254 10.224 45.687", "Ti 3.074 3.566 46.297", "Si 0.861 2.452 45.682", "Ti -0.255 4.674 46.298", "Si -2.469 3.564 45.687", "Ti 4.185 6.895 46.299", "Si 1.968 5.785 45.680", "Ti 0.855 8.005 46.300", "Si -1.365 6.893 45.684", "Ti -0.267 10.230 50.283", "Si -3.600 5.793 50.947", "Si 1.403 9.672 48.299", "Si 0.294 0.793 48.300", "Ti -3.052 7.461 53.073", "Si 0.280 0.802 52.585", "Si -3.607 5.796 55.065", "Si 0.832 2.467 55.065", "Ti 0.842 2.462 50.282", "Si 3.059 3.573 50.948", "Si -3.036 7.452 48.298", "Si 1.405 4.123 48.299", "Ti 3.606 5.241 53.073", "Si 1.390 4.130 52.585", "Si 3.051 3.577 55.065", "Si 1.942 5.796 55.065", "Ti -2.487 3.571 50.283", "Si -0.271 4.683 50.947", "Si -0.816 3.014 48.297", "Si -1.924 5.233 48.302", "Ti 0.277 6.351 53.073", "Si -1.940 5.240 52.585", "Si -0.278 4.686 55.065", "Si -1.388 6.906 55.065", "Ti 1.952 5.791 50.283", "Si 4.169 6.902 50.947", "Si 3.623 5.233 48.298", "Si 2.513 7.453 48.301", "Ti -0.833 3.022 53.073", "Si 2.500 7.460 52.583", "Si 4.161 6.906 55.065", "Si -2.498 3.576 55.065", "Ti -1.377 6.901 50.282", "Si 0.838 8.012 50.947", "Si 0.294 6.343 48.298", "Si -0.816 8.563 48.300", "Ti 1.387 9.680 53.073", "Si -0.830 8.569 52.585", "Si 0.832 8.016 55.065", "Si -0.278 10.235 55.065", "O 1.701 7.645 38.530"]}, "notes_on_the_results": {"warnings": ["Inside C49-TiSi₂, r²SCAN puts O 0.39 eV lower in place of Si, so the main value from there isn't counted from its lowest site."]}, "run_times": ["r²SCAN relaxation in our DFT code, 51 runs (176 to 177 atoms): 302 to 1,146 s each on 16 vCPUs (AMD EPYC).", "search of the dopant's sites with the learned potential PET-MAD (176 atoms): 1,081 s on 16 vCPUs (AMD EPYC).", "r²SCAN single point in our DFT code, 26 runs (2 to 177 atoms): 5 to 658 s each on 16 vCPUs (AMD EPYC).", "HSE06 single point in our DFT code, 5 runs (176 to 177 atoms): 275 to 685 s each on 60 vCPUs (AMD EPYC, Intel Xeon).", "HSE06 single point in our DFT code, 5 runs (176 to 177 atoms): 143 to 243 s each on 32 vCPUs (AMD EPYC).", "r²SCAN relaxation in our DFT code, 5 runs (352 to 353 atoms): 294 to 853 s each on 32 vCPUs (AMD EPYC).", "r²SCAN single point in our DFT code, 4 runs (352 to 353 atoms): 255 to 646 s each on 32 vCPUs (AMD EPYC).", "r²SCAN band edges of a bulk crystal in our DFT code, 2 runs (4 atoms): 8 to 9 s each on 16 vCPUs (AMD EPYC).", "HSE06 band edges of a bulk crystal in our DFT code (4 atoms): 20 s on 16 vCPUs (AMD EPYC)."]}